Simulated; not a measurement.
{"property": "binding of a point defect to a dislocation", "host": "CdTe", "host_structure": "zinc-blende", "dislocation": "perfect screw dislocation", "burgers_vector": "1/2⟨110⟩, 4.64 Å long", "line": "⟨110⟩", "form": "shuffle set, in the middle of a six-membered ring (rings as seen along the line)", "defect": "Te vacancy", "series": ["Substitutes for Te, and its vacancy, at the perfect screw dislocation (shuffle set) in CdTe, by defect", "Te vacancy at the dislocations of CdTe, by dislocation"], "definition": "The defect's energy in the perfect crystal less that at its best place found at the core, each over the same cell without it, so that a positive value means attraction. The defect is defined by the atoms added and removed, and may take any shape. The main value has the Fermi level at the middle of each method's own gap, and on each side the charge that HSE06 makes stable there, among those found. The cores' own bands keep their filling.", "cell": "A periodic cell of 576 atoms, 18.5 Å long along the line, has two straight dislocations of opposite sign. Each lies 23 Å from the nearest other, and the cell was strained to cancel its mean stress, except along the line. They were begun undissociated, and the cell is too small for widely split partials. One dislocation takes the defect.", "method": "Plane-wave PAW DFT in our DFT code, at 0 K, with no vibrations or spin–orbit coupling. Every run has a cutoff of 330 eV (the middle of its fade, and below the program's default for many elements), with our DFT code's larger frozen core for Cd and Te, and Gaussian smearing of 0.01 eV. r²SCAN relaxed the structures, at its own lattice. The values in HSE06 and a dielectric-dependent r²SCAN hybrid (13.3% exact exchange, which is 1/ε∞ in r²SCAN) are single points on those. Each supercell's energy follows our DFT code's search for lower electronic states, magnetic ones included. The reference is a perfect supercell of 576 atoms with the same length along the line. Forces are under 0.02 eV/Å, at the k-point (¼, ¼, ¼). Charged cells have Kumagai and Oba's correction, with r²SCAN's static permittivity (a mean of 10.7), and the two cells are aligned by the potential at the atoms farthest from the cores. A charge counts only where our own test finds its carriers bound to the defect, and not spread through the cell or along a core. A carrier that only a hybrid's own relaxation would trap is missed.", "search": "At the core the learned potential PET-MAD made 57 relaxations, from unlike sites and from random leaps. At each charge of the main search another learned potential relaxed 35 starts. In 80 more in all, a neighbour had filled the vacancy. DFT relaxed 21 structures: the lowest of those and some sites picked for their strain or bonding, and at other charges its own lowest and some with a bond opened. The perfect crystal was searched likewise, with 16 in DFT.", "known_errors": "This kind of calculation missed its small check against measurements. In Si, r²SCAN binds neutral O 44% and neutral B 90% more strongly than measured, and neutral Au 53% more weakly, though measurements average over sites. A weaker check of sites, mostly against images of nitride alloys, passed with 9 of 10: in eight cases in GaN, AlN and diamond (four from one experiment) r²SCAN puts the solute on the observed side of the core, as its size alone would, and in GaN it picks the dislocation that gathers more Al, but not the one that gathers more Mg. Binding energies in other hosts, and the charge levels, are unchecked. In 15 repeats, a cell with 1.8 times the atoms changed r²SCAN's binding by 0.025 eV (3%) on average, and by up to 0.08 eV (20%) for a charged dopant in GaAs. In 5, a longer line changed it by 0.016 eV (1%) on average. In 29 random cases, two searches from different seeds, one twice as wide and neither with exchanges of atoms, gave main values within 0.05 eV in 25. For a vacancy and an interstitial in SiC they differed by 0.6 and 0.7 eV (19 and 66%). In 6 cases the energy at some charge differed by over 0.1 eV, so the other charges and the levels are less sure. On 67 bindings in 14 semiconductors, r²SCAN in VASP differed by 0.024 eV (2%) on average, and at most by 0.18 eV (43%), for Cu in InP. That leaves out five in which VASP ended in another spin state, and those in which it gave no value. In 58 tests of r²SCAN, PBEsol and RPBE on small cells, these settings gave forces within 0.5% of those at 600 eV with the default cores.", "doubts": ["Some of these results are doubtful; see the notes after them."], "charge": {"at_the_core": 2, "in_the_perfect_crystal": 2}, "binding_energy_eV": {"r²SCAN": 0.86, "HSE06": 0.97, "dielectric-dependent r²SCAN hybrid": 0.97}, "agreement": "All find attraction. They span 0.11 eV, or 12% of their mean size.", "by_charge": {"+2": {"r²SCAN at the core": "4 Cd + 2 Te at 3.51–4.20 Å from the defect's middle, 0.0 μB", "r²SCAN in the perfect crystal": "4 Cd at 3.58–3.59 Å from the defect's middle, 0.0 μB", "binding_eV": {"r²SCAN": 0.86, "HSE06": 0.97}}, "+1": {"r²SCAN at the core": "5 Cd + 4 Te at 3.68–4.46 Å from the defect's middle, 1.0 μB, and metastable, as freeing carriers to a band gains 0.18 eV", "r²SCAN in the perfect crystal": "2 Cd at 2.53–2.57 Å from the defect's middle, 1.0 μB, and metastable, as freeing carriers to a band gains 0.15 eV"}, "0": {"r²SCAN at the core": "2 Cd at 1.15–2.60 Å from the defect's middle, 0.0 μB", "r²SCAN in the perfect crystal": "2 Cd at 1.94–1.97 Å from the defect's middle, 0.0 μB", "binding_eV": {"r²SCAN": 1.04, "HSE06": 1.21}}, "−1": {"r²SCAN at the core": "not calculated", "r²SCAN in the perfect crystal": "4 Cd at 2.09–2.13 Å from the defect's middle, 1.0 μB, and metastable, as freeing carriers to a band gains 0.31 eV"}, "−2": {"r²SCAN at the core": "leaves electrons in a band", "r²SCAN in the perfect crystal": "4 Cd at 2.14–2.17 Å from the defect's middle, 0.0 μB, and metastable, as freeing carriers to a band gains 0.36 eV"}}, "charge_levels": {"about": "Transitions between the charges that count, in eV above the perfect crystal's valence edge, so with no shallow, hydrogen-like ones. HSE06 has only the charges that r²SCAN makes stable, or nearly so, in or near its gap, at the core or in the crystal. The core's are given only within the window in which the clean core stays neutral, as judged by the clean array's bands and by opening a bond to trap two carriers. Here it's narrowed by a deeper trap, which separate runs found by relaxing a guest's charged form without the guest.", "r²SCAN": {"crystal's_gap": 1.17, "in_the_perfect_crystal": {"+2/0": 0.78}, "window": [0.12, 1.07], "at_the_core": {"+2/0": 0.69}, "binding_eV_with_the_Fermi_level_at_the_window's_ends": [0.86, 1.04]}, "HSE06": {"crystal's_gap": 1.52, "in_the_perfect_crystal": {"+2/0": 1.12}, "window": [0.25, 1.41], "at_the_core": {"+2/0": 1.0}, "binding_eV_with_the_Fermi_level_at_the_window's_ends": [0.97, 1.21]}}, "by_place": {"about": "r²SCAN's binding at each unlike place that it relaxed, with the charge 0 there and in the perfect crystal. It leaves out 5 where the defect didn't hold that charge or the other dislocation changed, which may be lower.", "columns": ["x from the core's middle (Å)", "y", "the clean site's volume (% over the crystal's)", "nearest atoms", "binding (eV)"], "rows": [[0.8, 2.0, -1.7, "2 Cd at 1.15–2.60 Å from the defect's middle", 1.04], [-1.6, -1.5, -1.4, "2 Cd at 1.10–2.65 Å from the defect's middle", 1.02]]}, "structures_in_r²SCAN": {"about": "Of the main states. Atoms are given in Å from the middle of the defect, with z along the line, and at the core y normal to {111}. The crystal's nearest neighbours are 2.84 Å apart.", "clean_core": {"period_ang": 4.64, "in_9.27_ang_of_line": {"rings_of_3_4_5_or_7_atoms": {}, "atoms_without_their_four_usual_neighbours": {}}, "shortest_and_longest_bonds_ang": {"Cd–Te": [2.8, 3.01]}, "least_and_greatest_bond_angle_deg": [89, 134]}, "at_the_core": {"ang_from_the_core's_middle": 3.3, "clean_site's_Voronoi_volume_percent_over_the_crystal's": -2.9, "clean_site's_neighbours": {"Cd": 4}, "electron's_potential_energy_at_the_clean_site_over_the_far_atoms'_eV": 0.02, "nearest_atoms": "4 Cd + 2 Te at 3.51–4.20 Å from the defect's middle", "ang_off_its_site": 0.02, "host_atoms_that_moved_over_0.3_bonds": 6, "moment_added_to_the_cell_muB": 0.0, "charge_correction_eV": 0.23, "atoms": ["Cd 3.28 1.20 0.39", "Cd 0.04 -3.51 -0.40", "Te -3.48 0.12 1.11", "Te -1.37 3.24 -1.07", "Cd -1.70 1.72 -3.39", "Cd -2.20 1.01 3.44", "Te 3.96 -0.03 -2.02", "Te 1.41 -3.72 2.01", "Te 2.45 3.80 0.93", "Te -2.69 -3.67 -0.85", "Te 0.03 -0.13 -4.69", "Te 0.14 0.01 4.71", "Te 4.11 -0.05 2.70", "Cd 1.08 4.58 -1.48", "Te 1.49 -3.86 -2.72", "Cd -3.88 -2.64 1.57"]}, "in_the_perfect_crystal": {"nearest_atoms": "4 Cd at 3.58–3.59 Å from the defect's middle", "ang_off_its_site": 0.0, "host_atoms_that_moved_over_0.3_bonds": 0, "moment_added_to_the_cell_muB": 0.0, "charge_correction_eV": 0.25, "atoms": ["Cd -1.69 1.20 -2.92", "Cd -1.69 1.19 2.92", "Cd 3.38 1.20 0.00", "Cd 0.00 -3.59 0.00", "Te 0.04 -0.03 -4.68", "Te 0.04 -0.03 4.68", "Te -1.33 3.86 2.31", "Te -1.33 3.86 -2.31", "Te 2.67 3.86 0.00", "Te -4.09 -0.03 2.31", "Te -4.09 -0.03 -2.31", "Te 4.05 -0.03 2.38", "Te 1.38 -3.81 -2.38", "Te 4.05 -0.03 -2.38", "Te -2.75 -3.81 0.00", "Te 1.38 -3.81 2.38"]}}, "notes_on_the_results": {"doubts": ["Atoms over two bonds from the defect moved by up to 1.0 Å, so the core has shifted or been rebuilt, and the value holds for one defect in each 19 Å of line."]}, "run_times": ["r²SCAN relaxation of the host alone in the dipole's cell, with a search for lower electronic states, in our DFT code (576 atoms): 68 s on one H100.", "a search of a defect's sites and shapes, with the learned potential PET-MAD, 2 runs (576 atoms): 233 to 276 s each on 16 vCPUs (AMD EPYC).", "r²SCAN relaxation of the defect in the dipole's cell, with a search for lower electronic states, in our DFT code, 21 runs (575 atoms): 67 to 132 s each on one H100.", "relaxations with a learned potential, and not DFT, 15 runs (575 atoms): 4 to 13 s each on one shared H100.", "HSE06 single point of the defect in the dipole's cell, with a search for lower electronic states, in our DFT code, 2 runs (575 atoms): 157 to 179 s each on one H100.", "HSE06 single point of the host alone in the dipole's cell, with a search for lower electronic states, in our DFT code (576 atoms): 155 s on one H100.", "r²SCAN relaxation of carriers that the clean core traps, in the dipole's cell, with a search for lower electronic states, in our DFT code (576 atoms): 76 s on one H100.", "r²SCAN relaxation of carriers that the clean core traps, in the dipole's cell, with a search for lower electronic states, in our DFT code (576 atoms): 81 s on one H200.", "dielectric-dependent r²SCAN hybrid single point of the defect in the dipole's cell, with a search for lower electronic states, in our DFT code (575 atoms): 248 s on one H100.", "dielectric-dependent r²SCAN hybrid single point of the host alone in the dipole's cell, with a search for lower electronic states, in our DFT code (576 atoms): 225 s on one H100.", "r²SCAN relaxation of the host alone in the perfect supercell, with a search for lower electronic states, in our DFT code (576 atoms): 61 s on one H100.", "r²SCAN relaxation of the defect in the perfect supercell, with a search for lower electronic states, in our DFT code, 16 runs (575 atoms): 71 to 184 s each on one H100.", "HSE06 single point of the defect in the perfect supercell, with a search for lower electronic states, in our DFT code, 3 runs (575 atoms): 177 to 183 s each on one H100.", "HSE06 single point of the host alone in the perfect supercell, with a search for lower electronic states, in our DFT code (576 atoms): 135 s on one H200.", "dielectric-dependent r²SCAN hybrid single point of the defect in the perfect supercell, with a search for lower electronic states, in our DFT code (575 atoms): 248 s on one H100.", "dielectric-dependent r²SCAN hybrid single point of the host alone in the perfect supercell, with a search for lower electronic states, in our DFT code (576 atoms): 201 s on one H200."]}